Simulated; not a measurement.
{"formula": "Ge", "space_group": "Fd-3m", "property": "the gap and the moments in a hybrid functional", "method": {"name": "a hybrid functional, starting from the crystal as relaxed in r²SCAN", "program": "dft", "settings": {"hybrid": "PBE0"}, "run_in": "PBE0", "as_run": ["The DFT code calculated the crystal as relaxed in r²SCAN, with no atom moved, in PBE0, which has 25% exact exchange at every range, with the rest of exchange and correlation from PBE."], "in_general": "Bands and any moments are made self-consistent in the hybrid from the ground state's magnetic order, with atoms held and without spin–orbit coupling. The less a crystal screens, the more exact exchange it needs. In our tests against 125 nonmagnetic solids' measured gaps, HSE06 was mostly nearer where PBE0 gave under 5 eV, which averaged 0.5 too wide. PBE0 was nearer above. Beyond 6.5 eV both fell short. The DFT code gives the levels and the moments, and our own scripts find the band edges among them."}, "notes": ["The DFT code calculated the crystal as relaxed in r²SCAN, with no atom moved, in PBE0, which has 25% exact exchange at every range, with the rest of exchange and correlation from PBE."], "values": {"band_gap_by_PBE0_in_eV": 1.32}, "structure": {"origin_choice": 2, "cell": {"a": 5.673}, "sites": [["Ge", "8a", 0.125, 0.125, 0.125]], "relaxed_in": "r²SCAN", "starting_structure": "a measured one from the Crystallography Open Database"}, "notes_on_the_results": {"notes": ["Band gap (PBE0): 1.32 eV, direct, at Γ. r²SCAN's own gap is 0.37 eV, and direct."]}, "run_times": {"this_calculation": ["PBE0 single point (2 atoms, 7×7×7 k-mesh): 7 s on 16 vCPUs (Intel Xeon).", "PBE0 single point with band energies (2 atoms, 7×7×7 k-mesh, bands at 3 k-points): 11 s on 16 vCPUs (Intel Xeon).", "Together these used 4.8 vCPU-minutes."]}}